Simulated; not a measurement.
{"formula": "Na5CeO4", "space_group": "C2/m", "property": "relaxed structure and formation energy", "method": {"name": "r²SCAN+U (U = 1 eV on Ce)", "program": "dft", "known_error": "On oxides and halides of Ce and uranium in our tests, it missed measured formation enthalpies by 0.04 eV per atom on average."}, "notes": ["A learned potential took the relaxation's first steps, and DFT finished it. No distortion of lower symmetry was looked for, except any that an order of spins or orbitals brings, so the crystal may be unstable against one.", "The hull is built from a list of measured and predicted phases of these elements, in the same method. Most of those were relaxed by a learned potential and then loosely by DFT, which in a few left the potential's cell as it was.", "The energies of the metals with a U, and of O₂, F₂ and Cl₂, each have a shift that is fitted to measured formation enthalpies.", "The states at the Fermi level are averaged over about 0.1 eV.", "A label such as Na1 counts that element's sites, in the structure's order.", "The formation energy is relative to bcc Na, Ce's fitted energy and O₂'s fitted energy.", "Our list of phases has no other structure of this formula, so none was compared."], "caution": "Some of these results are doubtful; see the notes after them.", "structure": {"cell": {"a": 14.406, "b": 3.517, "c": 6.827, "beta": 99.67}, "sites": [["Na", "2a", 0, 0, 0], ["Na", "4i", 0.3222, 0, 0.6344], ["Na", "4i", 0.3404, 0, 0.2055], ["Ce", "2c", 0, 0, 0.5], ["O", "4i", 0.1534, 0, 0.5741], ["O", "4i", 0.4941, 0, 0.7265]], "relaxed_in": "r²SCAN+U (U = 1 eV on Ce)", "before_relaxation": {"source": "a calculated one from the Alexandria database", "space_group": "C2/m", "cell": {"a": 14.545, "b": 3.552, "c": 6.878, "beta": 100.35}, "sites": [["Na", "2a", 0, 0, 0], ["Na", "4i", 0.3232, 0, 0.6348], ["Na", "4i", 0.3387, 0, 0.2008], ["Ce", "2c", 0, 0, 0.5], ["O", "4i", 0.1527, 0, 0.575], ["O", "4i", 0.4947, 0, 0.724]]}}, "values": {"formation_energy_eV_per_atom": -2.026, "energy_above_hull_meV_per_atom": 28, "band_gap_eV": 0.0, "states_at_fermi_level_per_eV_per_atom": 0.08, "unenhanced_sommerfeld_coefficient_mJ_per_K2_per_mol_of_atoms": 0.19, "density_g_per_cm3": 3.11, "volume_Å3_per_atom": 17.05, "magnetic_order": "none", "dimensions_of_bonding": 3, "is_polar": false, "nearest_neighbours_Å": {"Ce–O": 2.18, "Na–O": 2.31}, "neighbours": {"Na1": "4 O at 2.56 Å [NaO₄ square, angles 87 to 93°]", "Na2": "4 O (2 at 2.33, 1 at 2.40 and 1 at 2.45 Å) [NaO₄, with angles of 85, 98, 99 and 175°]", "Na3": "3 O (2 at 2.31 and 1 at 2.35 Å) [NaO₃, with angles of 87 and 99°]", "Ce": "6 O (2 at 2.18 and 4 at 2.35 Å) [CeO₆ octahedron, angles 83 to 97°]", "O1": "1 Ce at 2.18 Å and 5 Na (2 at 2.31, 2 at 2.33 and 1 at 2.40 Å)", "O2": "4 Na (1 at 2.35, 1 at 2.45 and 2 at 2.56 Å) and 2 Ce at 2.35 Å"}, "shortest_distances_of_other_pairs_Å": {"Na–Na": 2.98, "Na–Ce": 3.3, "Ce–Ce": 3.52}, "lowest_mixture_of_other_formulas": [{"formula": "Na2CeO3", "space_group": "C2/c", "share_of_atoms": 0.6, "formation_energy_eV_per_atom": -2.722, "structure_is_from": "the Materials Project"}, {"formula": "Na2O", "space_group": "Fm-3m", "share_of_atoms": 0.3, "formation_energy_eV_per_atom": -1.406, "structure_is_from": "the Materials Project"}, {"formula": "Na", "share_of_atoms": 0.1}], "energy_above_that_mixture_meV_per_atom": 28}, "notes_on_the_results": {"notes": ["Through its 4 O, Na1 shares edges with 2 Na and 2 Ce, and corners with 8 Na (Na–O–Na 87 to 95°) and 4 Ce. Through its 4 O, Na2 shares edges with 3 Na and 2 Ce, and corners with 9 Na (Na–O–Na 88 to 177°) and 1 Ce. Through its 3 O, Na3 shares edges with 1 Na and 2 Ce, and corners with 9 Na (Na–O–Na 87 to 177°). Through its 6 O, Ce shares edges with 10 Na and 2 Ce, and corners with 6 Na.", "The relaxed crystal is itself among the listed phases, one from Alexandria.", "No moments survive from a start with parallel spins.", "Occupations of the f shells' natural orbitals, out of 1 for each spin, with U = 1 eV on Ce: Ce, 0.17, 0.10, 0.08, 0.04 × 2, 0.03, 0.00 in both spins.", "The crystal comes out as a metal with its U, which suits insulators: a U favours moments, and an order of charges or orbitals that would open a gap can be missed."]}, "run_times": {"relaxation_and_ground_state": ["The learned potential PET-MAD, first guess at the structure, which DFT may not use (10 atoms): 17 s on 4 vCPUs (AMD EPYC).", "r²SCAN+U single point, 2 runs (10 atoms): 28 s (200 k-points, light settings) and 43 s (60 k-points, spin-polarised) on 4 vCPUs (Intel Xeon).", "r²SCAN+U single point, 2 runs (10 atoms): 8 s (200 k-points, spin-polarised, light settings) and 17 s (600 k-points) on 16 vCPUs.", "r²SCAN+U relaxation (10 atoms, 240 k-points, 4 steps): 26 s on 16 vCPUs (Intel Xeon).", "r²SCAN+U single point with band energies (10 atoms, 600 k-points, bands at 348 k-points): 38 s on 16 vCPUs (Intel Xeon).", "Together these used 30 vCPU-minutes."]}}